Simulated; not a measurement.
{"formula": "C6H3Br3N2", "space_group": "Pca2_1", "property": "Bader charges", "method": {"name": "r²SCAN+rVV10, with Bader's analysis of an all-electron density by linearised augmented plane waves (LAPW), on the structure that was relaxed by PAW", "program": "dft", "known_error": "We give no figure for the error by LAPW, which is used since the crystal has a C–C bond under 1.3 Å. How the electrons of a short C–C bond, triple or double, are divided between its two carbons is sensitive to the method and the basis, so those carbons' own charges are less sure than an element's mean."}, "notes": ["Sites are numbered by element in the order of the structure's list, and are given only where an element's atoms differ by 0.05 e or more.", "A Bader charge is not an oxidation state: in a salt it's usually smaller, and in an alloy it also counts how the atoms share the space.", "Our own script averages the atoms' charges, and gives any maximum of the density on a bond between two like atoms of a non-metal or metalloid to those atoms.", "The remaining notes are on the crystal's structure and ground state.", "In a crystal of molecules, the gap in r²SCAN+rVV10 was typically 35 to 45% narrower than by G₀W₀ in our tests."], "values": {"mean_charges_e": {"C": 0.33, "H": 0.12, "N": -1.21, "Br": 0.02}, "charges_of_unlike_sites_e": {"C1": 0.45, "C2": 0.03, "C3": 0.36, "C4": 0.45, "C5": -0.37, "C6": 1.07, "H1": 0.19, "H2": 0.09, "H3": 0.09, "N1": -1.17, "N2": -1.24, "Br1": -0.02, "Br2": 0.05, "Br3": 0.02}, "mean_basin_volumes_Å3": {"C": 10.9, "H": 5.5, "N": 12.6, "Br": 33.6}}, "structure": {"cell": {"a": 7.612, "b": 7.039, "c": 15.583}, "sites": [["C", "4a", 0.0938, 0.1229, 0], ["C", "4a", 0.1097, 0.4108, 0.3086], ["C", "4a", 0.1589, 0.2808, 0.0406], ["C", "4a", 0.1739, 0.3269, 0.6805], ["C", "4a", 0.207, 0.3737, 0.2502], ["C", "4a", 0.2194, 0.0226, 0.1126], ["H", "4a", 0.024, 0.445, 0.3606], ["H", "4a", 0.0611, 0.2469, 0.7045], ["H", "4a", 0.1228, 0.4555, 0.6505], ["N", "4a", 0.1321, 0.9625, 0.0454], ["N", "4a", 0.2418, 0.2137, 0.1137], ["Br", "4a", 0.0286, 0.8891, 0.3966], ["Br", "4a", 0.1474, 0.5393, 0.0171], ["Br", "4a", 0.1908, 0.8684, 0.6993]], "relaxed_in": "r²SCAN+rVV10", "starting_structure": "a measured one from the Crystallography Open Database"}, "ground_state": {"method": "r²SCAN+rVV10", "program": "dft", "energy_above_hull_meV_per_atom": 469, "magnetic_order": "none"}, "notes_on_the_results": {"notes": ["The DFT code warned that the density is so flat near the carbons of a short C–C bond that a maximum could easily appear or vanish there, and that even a small error or strain could then change such an atom's charge by over 1 e."]}, "run_times": {"this_property": ["r²SCAN+rVV10 all-electron LAPW single point with Bader charges (56 atoms, 48 k-points): 18 min on 16 vCPUs (Intel Xeon)."]}}